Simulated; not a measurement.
{"series": "Ca at the interfaces of Cu (fcc)", "what_changes": "the other material or the faces that meet", "about": "These values are gathered from the members' own records, and the series may have further members that aren't given here. A pair of members is compared in the methods that have both. The methods disagree on it if two put it in opposite orders, each by more than any stated margin, and it's otherwise too close to tell if one is within that margin. Signs are counted likewise. A percentage is null where the mean size is within the margin. Agreement between methods doesn't show that they're right.", "quantities": [{"quantity": "segregation energy, in eV: the guest's lowest form at the interface less its lowest in the bulk, so negative where it's bound", "methods_and_checks": ["r²SCAN relaxations, from a learned potential's search, with the other methods as single points on those structures, scaled to their own lattices. They're at 0 K, with one guest in a small periodic cell. In our tests on 6 cases at interfaces, twice the area moved the lowest segregation energy by 0.04 eV on average (8% of the mean size, and at most 0.11 eV), and the change in the work of separation by 0.07 eV on average (8% of the mean size, and at most 0.18 eV). Harder searches on other potentials found a form over 0.05 eV lower, in the bulk or at the interface, in none of 20 random cases, and on the faces in 4 of 20. None of those tests had a compound wire or SiO2. Too few measurements could be compared to pass or fail our segregation energies at interfaces. Against the only one, a loosely measured enthalpy at Al's interface with Al₂O₃, r²SCAN bound the guest too weakly, by 57% of the measured size."], "members": [{"member": "coincidence interface of Cu(111) with N-terminated TiN(111)", "note": "A form that counts at the interface moves three or more of the host's atoms by over 0.6 Å in this narrow cell, so its energy may depend on the coverage. In its lowest form at the interface the two sides have sheared by 0.5 Å, which one atom couldn't do to a wide interface, so its energy depends on the cell's coverage.", "r²SCAN": -1.96, "PBEsol": -1.89, "RPBE": -2.02}, {"member": "coincidence interface of Cu(111) with β-Si3N4(0001)", "r²SCAN": -2.38, "PBEsol": -2.08, "RPBE": -2.31}, {"member": "coincidence interface of Cu(111) with Ru(0001)", "r²SCAN": -0.54, "PBEsol": -0.49, "RPBE": -0.49}, {"member": "coincidence interface of Cu(111) with bcc Ta(110)", "r²SCAN": -0.45, "PBEsol": -0.46, "RPBE": -0.59}], "agreement": {"margin": 0.05, "all methods": {"on_each_member's_sign": {"agree": 4, "disagree": 0}, "on_each_pair's_order": {"agree": 5, "disagree": 1}}, "PBEsol against r²SCAN": {"on_each_member's_sign": {"agree": 4, "disagree": 0}, "on_each_pair's_order": {"agree": 5, "disagree": 0, "too_close_to_tell": 1}, "mean_difference": 0.102, "mean_absolute_difference_as_percent_of_the_mean_size": 8.1, "mean_absolute_difference_in_changes_between_members_as_percent_of_their_mean_size": 13.2}, "RPBE against r²SCAN": {"on_each_member's_sign": {"agree": 4, "disagree": 0}, "on_each_pair's_order": {"agree": 5, "disagree": 1}, "mean_difference": -0.02, "mean_absolute_difference_as_percent_of_the_mean_size": 6.0, "mean_absolute_difference_in_changes_between_members_as_percent_of_their_mean_size": 10.3}}}, {"quantity": "change in the ideal work of separation, in eV for each guest, when the interface is parted into two free faces, with the guest on the face of the wire", "methods_and_checks": ["r²SCAN relaxations, from a learned potential's search, with the other methods as single points on those structures, scaled to their own lattices. They're at 0 K, with one guest in a small periodic cell. In our tests on 6 cases at interfaces, twice the area moved the lowest segregation energy by 0.04 eV on average (8% of the mean size, and at most 0.11 eV), and the change in the work of separation by 0.07 eV on average (8% of the mean size, and at most 0.18 eV). Harder searches on other potentials found a form over 0.05 eV lower, in the bulk or at the interface, in none of 20 random cases, and on the faces in 4 of 20. None of those tests had a compound wire or SiO2. This sort missed its lab check, of the sign of a guest's effect on adhesion. With the guest in the lowest form that counted on either face, r²SCAN (in some cases r²SCAN+rVV10) had the right sign in 12 of 13 cases where it lowers a measured adhesion, and in 6 of 11 where it raises one (3 of 11 before we found values on oxides' faces unsound, and stopped counting them). With the guest kept on the wire's face those were 9 of 13 and 9 of 11. Most of the measurements are loose, and a bare face can be far more reactive than a real one."], "members": [{"member": "coincidence interface of Cu(111) with N-terminated TiN(111)", "note": "A form that counts at the interface moves three or more of the host's atoms by over 0.6 Å in this narrow cell, so its energy may depend on the coverage. In its lowest form at the interface the two sides have sheared by 0.5 Å, which one atom couldn't do to a wide interface, so its energy depends on the cell's coverage. ", "r²SCAN": -0.48, "PBEsol": -0.48, "RPBE": 0.13}, {"member": "coincidence interface of Cu(111) with β-Si3N4(0001)", "note": "The clean Cu parts more easily within itself, so this isn't where the joint would break, and its own atoms may also gain by staying on the other face. So its faces are metastable, and the value of a guest that disturbs them is unsure by up to about 0.7 eV. The bare Si3N4 is rough and soft. ", "r²SCAN": -1.15, "PBEsol": -1.44, "RPBE": -0.47}, {"member": "coincidence interface of Cu(111) with Ru(0001)", "note": "The clean Cu parts more easily within itself, so this isn't where the joint would break, and its own atoms may also gain by staying on the other face.", "r²SCAN": -1.89, "PBEsol": -1.88, "RPBE": -1.41}, {"member": "coincidence interface of Cu(111) with bcc Ta(110)", "note": "The clean Cu parts more easily within itself, so this isn't where the joint would break, and its own atoms may also gain by staying on the other face.", "r²SCAN": -1.99, "PBEsol": -1.91, "RPBE": -1.3}], "agreement": {"margin": 0.05, "all methods": {"on_each_member's_sign": {"agree": 3, "disagree": 1}, "on_each_pair's_order": {"agree": 5, "disagree": 1}}, "PBEsol against r²SCAN": {"on_each_member's_sign": {"agree": 4, "disagree": 0}, "on_each_pair's_order": {"agree": 5, "disagree": 0, "too_close_to_tell": 1}, "mean_difference": -0.05, "mean_absolute_difference_as_percent_of_the_mean_size": 6.9, "mean_absolute_difference_in_changes_between_members_as_percent_of_their_mean_size": 21.3}, "RPBE against r²SCAN": {"on_each_member's_sign": {"agree": 3, "disagree": 1}, "on_each_pair's_order": {"agree": 5, "disagree": 1}, "mean_difference": 0.615, "mean_absolute_difference_as_percent_of_the_mean_size": 44.6, "mean_absolute_difference_in_changes_between_members_as_percent_of_their_mean_size": 13.3}}}, {"quantity": "change in the ideal work of separation, in eV for each guest, when the interface is parted into two free faces, with the guest on the face of the other material", "methods_and_checks": ["r²SCAN relaxations, from a learned potential's search, with the other methods as single points on those structures, scaled to their own lattices. They're at 0 K, with one guest in a small periodic cell. In our tests on 6 cases at interfaces, twice the area moved the lowest segregation energy by 0.04 eV on average (8% of the mean size, and at most 0.11 eV), and the change in the work of separation by 0.07 eV on average (8% of the mean size, and at most 0.18 eV). Harder searches on other potentials found a form over 0.05 eV lower, in the bulk or at the interface, in none of 20 random cases, and on the faces in 4 of 20. None of those tests had a compound wire or SiO2. This sort missed its lab check, of the sign of a guest's effect on adhesion. With the guest in the lowest form that counted on either face, r²SCAN (in some cases r²SCAN+rVV10) had the right sign in 12 of 13 cases where it lowers a measured adhesion, and in 6 of 11 where it raises one (3 of 11 before we found values on oxides' faces unsound, and stopped counting them). With the guest kept on the wire's face those were 9 of 13 and 9 of 11. Most of the measurements are loose, and a bare face can be far more reactive than a real one."], "members": [{"member": "coincidence interface of Cu(111) with N-terminated TiN(111)", "note": "A form that counts at the interface moves three or more of the host's atoms by over 0.6 Å in this narrow cell, so its energy may depend on the coverage. In its lowest form at the interface the two sides have sheared by 0.5 Å, which one atom couldn't do to a wide interface, so its energy depends on the cell's coverage. ", "r²SCAN": -3.89, "PBEsol": -4.01, "RPBE": -2.65}, {"member": "coincidence interface of Cu(111) with β-Si3N4(0001)", "note": "The clean Cu parts more easily within itself, so this isn't where the joint would break, and its own atoms may also gain by staying on the other face. So its faces are metastable, and the value of a guest that disturbs them is unsure by up to about 0.7 eV. The bare Si3N4 is rough and soft. ", "r²SCAN": -2.06, "PBEsol": -2.22, "RPBE": -1.35}, {"member": "coincidence interface of Cu(111) with Ru(0001)", "note": "The clean Cu parts more easily within itself, so this isn't where the joint would break, and its own atoms may also gain by staying on the other face.", "r²SCAN": -2.41, "PBEsol": -2.44, "RPBE": -1.9}, {"member": "coincidence interface of Cu(111) with bcc Ta(110)", "note": "The clean Cu parts more easily within itself, so this isn't where the joint would break, and its own atoms may also gain by staying on the other face.", "r²SCAN": -2.0, "PBEsol": -1.82}]}]}